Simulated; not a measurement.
{"formula": "Ag6AuSn", "space_group": "P-6m2", "property": "electric field gradients and quadrupole couplings", "method": {"name": "r²SCAN", "program": "dft", "known_error": "In our tests on 74 crystals, 83 quadrupole couplings of various elements lay typically 10% from the measured ones, and within 25% four times in five, though small ones can be far off."}, "notes": ["The gradients are for atoms at rest. Vzz is the tensor's principal value of largest size. A coupling is the size of eQVzz/h, for the isotope's tabulated quadrupole moment Q (Stone, IAEA, INDC(NDS)-0833, 2021). A site's number counts its element's sites in the structure's order. The gradients are calculated with harder PAW data than usual, which can change the gradients at elements other than Au by about a tenth.", "Spin–orbit coupling is left out, which can move the gradients at and beside Au and Sn. In our tests it moved some heavy elements' by next to nothing, and Bi's in Bi₂Se₃ by over half."], "caution": "Some of these results are doubtful; see the notes after them.", "structure": {"cell": {"a": 5.877, "c": 4.821}, "sites": [["Ag", "3j", 0.5023, 0.4977, 0], ["Ag", "3k", 0.8329, 0.1671, 0.5], ["Au", "1a", 0, 0, 0], ["Sn", "1d", "1/3", "2/3", 0.5]], "relaxed_in": "r²SCAN", "starting_structure": "a calculated one from the Alexandria database"}, "values": {"sites": {"Ag1": {"Vzz_1e21_V_per_m2": null}, "Ag2": {"Vzz_1e21_V_per_m2": 1.35, "asymmetry": 0.6}, "Sn": {"Vzz_1e21_V_per_m2": null}}}, "ground_state": {"method": "r²SCAN", "program": "dft", "energy_above_hull_meV_per_atom": 20, "magnetic_order": "none"}, "notes_on_the_results": {"notes": ["In 10²¹ V/m², Vzz comes out as +0.68 (asymmetry 0.33) at Ag1 and +0.24 (asymmetry 0.00) at Sn. That isn't given as a value, since it changes much with the k-points.", "At Au, a coarser mesh of k-points changes the gradient by 22%.", "By Löwdin's projections, Au's d orbitals hold 9.82 electrons, and dxy + dx²−y² − (dxz + dyz)/2 − dz² is 0.00, with z along the axis of Vzz. These counts move charge from anions to cations, so they compare only between sites with like neighbours, and to about 0.03 electron. A positive imbalance makes Vzz more positive, but uneven p orbitals, which aren't counted, often outweigh it.", "At Ag2, a coarser mesh of k-points may change the gradient by up to a quarter, or by 0.04 × 10²¹ V/m² where it is small."]}, "run_times": {"this_property": ["r²SCAN single point with electric field gradients (8 atoms, 3,332 k-points, 800 eV cutoff): 51 s on 16 vCPUs (AMD EPYC).", "r²SCAN single point with electric field gradients (8 atoms, 1,573 k-points, 800 eV cutoff): 99 s on 4 vCPUs (Intel Xeon).", "r²SCAN single point (8 atoms, 810 k-points): 32 s on 4 vCPUs (Intel Xeon).", "Together these used 22 vCPU-minutes."]}}